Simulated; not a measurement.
{"formula": "Mg2SnGeN4", "space_group": "Pmn2_1", "property": "point defect", "of": {"defect": "Sb on Sn's site"}, "method": {"name": "HSE06 supercell at one k-point, with the atoms held where r²SCAN left them after a search in PBEsol, and corrected for its size", "program": "VASP 6.6.1, with our DFT code for the band gap and the permittivities, and pydefect 0.10.1 for the correction", "known_error": "Twenty donors' levels were 0.13 eV from measured ones on average, but the eight deeper than 0.1 eV were 0.3 off and the worst 1.2."}, "notes": ["Charges from +1 to −1 were calculated, in a supercell of 64 atoms whose images lie 10.3 Å apart. There, at one mean-value k-point, away from Γ, VASP relaxed eleven defect structures with PBEsol, and then, with r²SCAN, the best at each charge that the defect held. A relaxation stops, often at its first step in the second functional, once it is predicted to gain under 4 meV more in the first or 8 meV in the second, and that gain is counted. One that runs out of steps may have up to 50 meV left. The size correction (after Kumagai and Oba) uses a static permittivity of 7.9 to 9.9 by axis.", "VASP then ran HSE06 on three of the defect's structures and on the perfect cell, with the atoms held. Those are the states that were stable in r²SCAN or might become so, and the hybrid hasn't tested any other charge. The valence-band top is the perfect cell's highest level, moved by r²SCAN's step from its k-point to the true top, and the gap of 2.7 eV is HSE06's by our DFT code. These values leave out spin–orbit coupling, which hardly changes the ground state's gap.", "Only the nearest neighbours are listed, so longer bonds may be left out.", "The remaining notes are on the crystal's structure and ground state.", "The gap in r²SCAN is typically 20 to 30% too narrow, by our tests."], "caution": "Some of these results are doubtful; see the notes after them.", "values": {"host_band_gap_eV": 2.73, "stable_charges": [1, 0], "further_charges_may_be_stable": true, "transition_levels": [{"charges": "+1/0", "above_valence_band_eV": null, "below_conduction_band_eV": null}]}, "structure": {"cell": {"a": 6.532, "b": 5.856, "c": 5.329}, "sites": [["Mg", "4b", 0.249, 0.1658, 0], ["Sn", "2a", 0, 0.3462, 0.4962], ["Ge", "2a", 0, 0.6665, 0.9935], ["N", "2a", 0, 0.364, 0.1066], ["N", "2a", 0, 0.6693, 0.6445], ["N", "4b", 0.2337, 0.824, 0.1063]], "relaxed_in": "r²SCAN", "starting_structure": "a calculated one from the Alexandria database"}, "ground_state": {"method": "r²SCAN", "program": "our DFT code", "energy_above_hull_meV_per_atom": 19, "magnetic_order": "none"}, "notes_on_the_results": {"notes": ["As the Fermi level rises through the gap, the defect's charge goes from +1 to 0. (+1/0) isn't settled: at a charge of 0, the search for a trapped electron found only one that has at most a quarter of its orbital on any one atom, and whose depth this method can't give. It isn't known whether the defect can turn negative.", "Counting from the valence-band top, the study from r²SCAN's energies, in the same gap, has (+1/0) not settled.", "At a charge of +1, it has 4 N at 2.00 to 2.03 Å, where Sn had 4 N at 2.05 to 2.09 Å.", "At a charge of −1 the extra electrons spread widely from each of the search's usual starting structures that settled in PBEsol, whose conduction band lies too low. So four distorted starting structures were relaxed again at a k-point where that band lies 0.72 eV higher. The lowest structure that kept those electrons localised was relaxed in r²SCAN at the usual k-point, and kept them there too.", "These further numbers aren't settled. By HSE06's own states, at +1, 0 and −1, (+1/0) lies 0.33 eV inside the conduction band. The energy of an electron in a wide orbital depends on the cell. At its one k-point, the perfect crystal's lowest empty level lies 0.92 eV above the conduction-band bottom, and the electron gains up to 0.16 eV by exchange with itself.", "HSE06 often makes so wide a gap too narrow, by a few tenths of an eV or, in the widest, by over 2 eV, so levels may lie further from one edge or both than is given, and one just inside the true gap may be missed."]}, "run_times": {"this_property": ["Our DFT code, r²SCAN single point (16 atoms, 48 k-points): 11 s on 4 vCPUs (AMD EPYC).", "Our DFT code, HSE06 single point with band energies (16 atoms, 54 k-points, bands at 2 k-points): 1.7 min on 16 vCPUs (AMD EPYC).", "Our DFT code, r²SCAN single point with band energies (16 atoms, 108 k-points, bands at 4 k-points): 14 s on 4 vCPUs (AMD EPYC).", "Our DFT code, r²SCAN DFPT Γ-point phonons, permittivity and Born charges with their ground state (16 atoms, 72 k-points, further k-points of its own for the field's response): 74 s on 16 vCPUs (AMD EPYC).", "pydefect, finite-size charge corrections, 16 runs: 2 to 3 s each on 4 vCPUs (Intel Xeon), summing to 35 s.", "Its runs, timed or not, include those on the perfect crystal, and the semilocal search for the defect's structures."]}}